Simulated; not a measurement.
{"formula": "Ag2PF6", "space_group": "C2/c", "property": "electric field gradients and quadrupole couplings", "method": {"name": "r²SCAN", "program": "dft", "known_error": "These runs use's own PAW data, which differ from the ground state's."}, "notes": ["The gradients are for atoms at rest. Vzz is the tensor's principal value of largest size. A site's number counts its element's sites in the structure's order.", "The remaining notes are on the crystal's structure and ground state.", "r²SCAN puts Cu's and Ag's filled d levels too high, so such a compound's gap is typically 1 to 2 eV too narrow, and can close."], "caution": "Some of these results are doubtful; see the notes after them.", "structure": {"cell": {"a": 8.18, "b": 13.749, "c": 4.376, "beta": 99.16}, "sites": [["Ag", "8f", 0.1183, 0.0686, 0.0396], ["P", "4e", 0, 0.6678, 0.25], ["F", "8f", 0.079, 0.2484, 0.9879], ["F", "8f", 0.0839, 0.4148, 0.9888], ["F", "8f", 0.1648, 0.334, 0.5901]], "relaxed_in": "r²SCAN", "starting_structure": "a calculated one from the Alexandria database"}, "values": {"sites": {"Ag": {"Vzz_1e21_V_per_m2": -5.62, "asymmetry": 0.13, "Vzz_axis": "towards a neighbouring Ag"}, "P": {"Vzz_1e21_V_per_m2": -0.4, "asymmetry": 0.26}, "F1": {"Vzz_1e21_V_per_m2": 19.6, "asymmetry": 0.06}, "F2": {"Vzz_1e21_V_per_m2": 18.9, "asymmetry": 0.15}, "F3": {"Vzz_1e21_V_per_m2": 18.9, "asymmetry": 0.12}}}, "ground_state": {"method": "r²SCAN", "program": "dft", "energy_above_hull_meV_per_atom": 38, "magnetic_order": "none"}, "notes_on_the_results": {"notes": ["Among the atoms of Ag, Vzz lies along 2 different directions.", "By Löwdin's projections in the DFT code, Ag's d orbitals hold 9.91 electrons, and dxy + dx²−y² − (dxz + dyz)/2 − dz² is +0.03, with z along the axis of Vzz. These counts move charge from anions to cations, so they compare only between sites with like neighbours, and to about 0.03 electron. A positive imbalance makes Vzz more positive, but uneven p orbitals, which aren't counted, often outweigh it.", "At P, F1, F2 and F3, a coarser mesh of k-points may change the gradient by up to a quarter, or by 0.04 × 10²¹ V/m² where it is small."]}, "run_times": {"this_property": ["r²SCAN single point with electric field gradients (18 atoms, 792 k-points): 38 s on 16 vCPUs (Intel Xeon).", "r²SCAN single point with electric field gradients on a coarser k-mesh as a check (18 atoms, 360 k-points): 56 s on 4 vCPUs (Intel Xeon).", "r²SCAN single point (18 atoms, 175 k-points): 13 s on 16 vCPUs (AMD EPYC).", "Together these used 17 vCPU-minutes."]}}